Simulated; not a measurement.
{"formula": "CeRhAs", "space_group": "Pnma", "property": "a first look at the mean thermal expansion and, from orthorhombic up, each axis's", "method": {"name": "quasi-harmonic phonons in a learned potential, starting from the crystal as relaxed in r²SCAN", "program": "the learned potential PET-OMat", "settings": {"potential": "PET-OMat"}, "run_in": "PET-OMat", "by_quantity": ["Grüneisen parameter: PET-OMat, quasi-harmonic to first order, on a structure that the potential relaxed and DFT didn't, at 300 K", "heat capacity: PET-OMat, quasi-harmonic to first order, at constant pressure, on a structure that the potential relaxed and DFT didn't, at 300 K", "linear thermal expansion: PET-OMat, quasi-harmonic to first order, on a structure that the potential relaxed and DFT didn't, at 300 K; a mean over directions"], "in_general": "The potential, not DFT, relaxes the crystal, whose phonons are calculated with it pulled and pushed. Grüneisen's relation gives the expansion, at the volume of 0 K. A potential's phonons can change erratically with strain. Which axis expands most is often wrong. The potential gives the forces and stresses. Our own scripts relax the crystal and take its compliance and force constants by finite differences, phonopy interpolates those, and the scripts sum over the modes.", "caveats": ["The phonons are on a dense mesh, with the crystal pulled and pushed a little. The axes are those of its cell in Pnma, with a = 7.61, b = 4.43 and c = 7.24 Å. The values along them are very unsure: the length of our pulls alone can part two equivalent directions by 10 × 10⁻⁶/K, as it did when hcp Zr was treated as orthorhombic. It leaves out electrons, spins, defects, melting and other changes of phase, and any anharmonicity beyond the modes' shift with strain.", "This first-order formula was chosen here over the full quasi-harmonic one because it matched measured expansions better, and this crystal may have been among those compared."]}, "caution": "Some of these results are doubtful; see the notes after them.", "values": {"mean_linear_thermal_expansion_at_300_K_by_a_learned_potential_in_10⁻⁶/K": 13.4, "mean_linear_thermal_expansion_from_300_to_1000_K_by_a_learned_potential_in_10⁻⁶/K": null, "mean_Grüneisen_parameter_at_300_K_by_a_learned_potential": 1.84, "thermal_pressure_coefficient_at_300_K_by_a_learned_potential_in_MPa/K": 3.61, "Reuss_bulk_modulus_at_300_K_by_a_learned_potential_in_GPa": null, "heat_capacity_at_constant_pressure_at_300_K_by_a_learned_potential_in_J/(K·mol_of_atoms)": 24.6, "thermal_expansion_along_a_at_300_K_by_a_learned_potential_in_10⁻⁶/K": 47.3, "thermal_expansion_along_b_at_300_K_by_a_learned_potential_in_10⁻⁶/K": -25.6, "thermal_expansion_along_c_at_300_K_by_a_learned_potential_in_10⁻⁶/K": 18.6}, "structure": {"cell": {"a": 7.688, "b": 4.431, "c": 7.137}, "sites": [["Ce", "4c", -0.0091, 0.25, 0.2314], ["Rh", "4c", 0.2551, 0.25, 0.557], ["As", "4c", 0.2792, 0.25, 0.9053]], "relaxed_in": "r²SCAN", "starting_structure": "a measured one from the Crystallography Open Database"}, "notes_on_the_results": {"notes": ["Thermal expansion, quasi-harmonic to first order, in the learned potential PET-OMat, which learned PBE. The potential itself relaxed the crystal, to 20.30 Å³ per atom, and every value here is for that structure, which DFT didn't relax. The phonons are on a dense mesh, with the crystal pulled and pushed a little. The axes are those of its cell in Pnma, with a = 7.61, b = 4.43 and c = 7.24 Å. The values along them are very unsure: the length of our pulls alone can part two equivalent directions by 10 × 10⁻⁶/K, as it did when hcp Zr was treated as orthorhombic. It leaves out electrons, spins, defects, melting and other changes of phase, and any anharmonicity beyond the modes' shift with strain. PET-OMat takes no spins as input, and learned mostly from parallel ones.", "At 300 K the mean linear coefficient is 13.4 × 10⁻⁶/K: 47.3 along a, −25.6 along b and 18.6 along c. The mean coefficient is 10.7 at 100 K, 12.9 at 200 K and 13.6 at 400 K. By 500 K its length along an axis has changed by over 1.7%, beyond which this first-order theory isn't trusted. At face value, and if the crystal stays solid, it gives an average of 13.7 from 300 to 1000 K, which isn't counted as a result. The modes and the stiffness are kept as at 0 K, so a real crystal's coefficient usually rises further when hot.", "At 300 K the coefficient is the mean Grüneisen parameter, 1.84, times the heat capacity, 1.96 J/(K cm³), over three times the bulk modulus, 89.6 GPa by Reuss's bound, all at the volume that zero-point motion gives at 0 K. The first two multiply to the thermal pressure coefficient, by which the pressure rises at fixed volume: 3.61 MPa/K.", "The lowest third of the modes, at 63 cm⁻¹ on average and with 44% of their kinetic energy on Rh, have a Grüneisen parameter of 1.46, and add 3.6 × 10⁻⁶/K to the mean coefficient. For the middle third (110 cm⁻¹, 57% on Ce) those are 2.61 and 6.4, and for the highest (204 cm⁻¹, 55% on As) 1.44 and 3.4.", "If the cell were held, the thermal pressure would grow by 4.69 along a, 0.86 along b and 3.32 along c, in MPa/K. The compliances that turn that into strain, at the volume of 0 K, are S₁₁ = 13.2, S₂₂ = 14.5, S₃₃ = 14.3, S₁₂ = −0.69, S₁₃ = −4.22 and S₂₃ = −10.5 per TPa.", "Zero-point motion changes the static crystal's volume by +0.35%, and warming to 300 K by a further +0.93%. The bulk modulus, 91.8 GPa in the static crystal, changes far more steeply with that than a crystal's usually does. So the 75.3 GPa that it comes to when warm isn't counted as a result, and the coefficients, which are divided by it, are less sure. The heat capacity at 300 K is 24.0 J/(K·mol of atoms) at constant volume, and 24.6 at constant pressure."]}, "run_times": {"this_calculation": ["The learned potential PET-OMat, relaxation (12 atoms): 14 s on 4 vCPUs (AMD EPYC).", "The learned potential PET-OMat, relaxation, and quasi-harmonic phonons in supercells (12-atom unit cell): 2.1 min on 4 vCPUs (AMD EPYC).", "Together these used 9.3 vCPU-minutes."]}}